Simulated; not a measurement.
{"material": "amorphous HfO₂", "defect": "interstitial Al", "method": "These results are calculated by density functional theory, in the hybrid HSE06 unless a key names another functional. The film is modelled by 6 periodic cells, with no surface, which were chosen from 12 for a low energy and a wide gap. First the learned potential PET-MAD-S 1.6 quenched them from the melt at about 70 K/ps, with springs to keep hot anions from pairing. r²SCAN then aged each by keeping whichever of over 100 local disturbances lowered it, and r²SCAN+rVV10 relaxed it to zero stress. Plain r²SCAN then relaxed its atoms once more. Each site is a random hollow of a cell. The film only relaxes about the defect, and isn't melted or annealed with it, so an impurity that was there during growth may be bonded otherwise. The search can move the defect by a bond or more, and to another place at each charge. Our plane-wave PAW DFT code relaxed each charge at fixed volume and spin, first in r²SCAN (500 eV) from distorted starts and from the neighbouring charges' structures, and then in HSE06 (450 eV) from the best of those, at Γ. Spin–orbit coupling and zero-point motion are left out. Charged cells have Kumagai and Oba's correction, and vertical levels that of Gake et al., both in our own code, with the film's dielectric constants from perturbation theory in r²SCAN, at Γ in one to three of its cells.", "known_error": "In our tests, mostly on vacancies, H and main-group guests in oxides and nitrides, a site's thermodynamic level in HSE06 moved by 0.05 eV in VASP at the same structures (root mean square), by 0.2 in a cell four times as large, and by 0.2 with 60% more starts, which moved a mean of six sites by 0.1. Most hardly moved, and a few by 1 eV or more. Those starts moved HSE06's vertical levels by 0.4 eV, and formation energies in both HSE06 and r²SCAN by 0.2, apart from two sites in Si₃N₄. Where we compared them, HSE06's gaps of such cells lay from about 1.5 eV under measured ones (SiO₂ and AlN) to about 1 over (Nb₂O₅), so whether a level near an edge is in a real film's gap isn't settled.", "check_against_measurements": "In HSE06, eleven vertical levels in amorphous oxides were 0.9 eV from measured absorption, photoemission and detrapping energies (root mean square), which misses our bar of 0.6, though an absorption also has the attraction that these leave out. The error in a change was 1.2 eV, against 2.1 for predicting none. HSE06's thermodynamic levels in two silicate glasses failed against redox potentials in melts: under 80% of pairs were in order, and changes were worse than predicting none. A melt compensates each charge and these cells don't, and the errors follow the defect's charge, by about 1 eV for each unit.", "definitions": "A level is the Fermi level at which two relaxed charges are equal in energy, whatever barrier lies between them. A vertical level keeps the atoms of its first charge, and has no attraction between electron and hole. Each method's edges are its own highest filled and lowest empty levels of the same cell with nothing added. They can be tail states, and they and the film's own traps can lie on the miscoordinated atoms that a fast quench leaves. U is the level at which a charge gains an electron less that at which it loses one. It is given only at sites where every carrier is on or beside the defect, and the spin on the Al changes in both steps with no bond between anions made or broken, so its mean needn't be the difference of the mean levels. A carrier counts as spread if under about half of it lies in a sphere of 15 atoms' volume. So small a cell can't hold a shallow, hydrogen-like state. A state with no unpaired electron is spin-restricted. Each method has its own state of each charge, which is the lowest that it found, except that one with a spread carrier has to be 0.7 eV lower to count, and one with a carrier trapped elsewhere 0.5 eV. Charges that weren't tried can be lower, as the film itself can trap further carriers. A bond is any contact within 0.45 Å of the covalent radii's sum that no third atom bridges at over 80°. Formation energies have the Fermi level at the method's own valence edge, and exchange atoms with fcc Al. They leave out what the glass itself gained, where undoing the defect shows a gain. If the Al held all the change, its formal valence would be the charge. An atom's spin or share is that in its Voronoi cell.", "charges_tried": ["+3", "+2", "+1"], "site": "1 of 6", "place_angstrom": [0.49, 4.68, 8.76], "the_host_cells_atoms_by_number_of_bonds_in_r2scan": {"Hf": {"6": 14, "7": 14, "8": 8}, "O": {"2": 1, "3": 41, "4": 29, "5": 1}}, "structure_before_relaxing_made_from_the_r2scan_host": {"lattice_angstrom": [[10.566, 0.143, -0.157], [0.142, 10.863, -0.103], [-0.16, -0.101, 11.085]], "positions_angstrom": {"Hf1": [2.83, 9.88, 4.2], "Hf2": [1.1, 7.46, 5.82], "Hf3": [1.39, 3.92, 6.67], "Hf4": [3.85, 0.9, 6.82], "Hf5": [7.63, 8.93, 0.02], "Hf6": [0.51, 0.97, 2.54], "Hf7": [5.43, 5.91, 0.82], "Hf8": [6.88, 2.79, 9.57], "Hf9": [0.2, 3.37, 9.79], "Hf10": [7.76, 5.95, 9.0], "Hf11": [4.7, 8.28, 9.58], "Hf12": [6.27, 1.46, 5.02], "Hf13": [2.4, 4.17, 1.29], "Hf14": [4.3, 10.54, 1.34], "Hf15": [9.91, 8.02, 3.05], "Hf16": [9.15, 10.54, 5.29], "Hf17": [3.37, 2.3, 9.87], "Hf18": [4.66, 7.24, 6.59], "Hf19": [7.89, 0.35, 2.36], "Hf20": [9.37, 0.56, 10.02], "Hf21": [6.86, 10.21, 8.13], "Hf22": [10.09, 8.23, 8.78], "Hf23": [8.76, 3.55, 6.16], "Hf24": [6.33, 8.5, 3.11], "Hf25": [0.06, 4.59, 3.46], "Hf26": [2.98, 2.38, 4.25], "Hf27": [1.3, 10.69, 7.79], "Hf28": [5.25, 2.62, 1.64], "Hf29": [8.43, 3.65, 1.19], "Hf30": [0.07, 6.25, 0.44], "Hf31": [7.87, 7.48, 5.91], "Hf32": [2.57, 5.91, 9.0], "Hf33": [5.49, 4.24, 6.86], "Hf34": [1.37, 9.25, 11.39], "Hf35": [6.95, 5.21, 3.91], "Hf36": [3.57, 5.76, 3.68], "O37": [3.37, 9.23, 10.92], "O38": [9.57, 8.49, 5.09], "O39": [4.22, 0.54, 4.81], "O40": [8.63, 4.25, 3.15], "O41": [2.27, 2.12, 6.36], "O42": [9.65, 5.28, 9.69], "O43": [1.65, 5.54, 2.61], "O44": [7.63, 1.1, 8.89], "O45": [7.4, 4.0, 7.93], "O46": [3.64, 5.94, 1.58], "O47": [0.39, 12.24, 8.94], "O48": [6.81, 3.52, 5.24], "O49": [5.11, 5.43, 5.17], "O50": [10.19, 3.73, 7.6], "O51": [8.99, 2.66, 10.37], "O52": [10.46, 3.65, 5.08], "O53": [4.62, 2.68, 5.79], "O54": [3.1, 7.26, 5.18], "O55": [4.35, 1.15, 11.2], "O56": [5.33, 8.9, 7.7], "O57": [0.48, 11.11, 0.58], "O58": [2.15, -0.59, 2.12], "O59": [1.9, 2.61, -0.04], "O60": [2.14, 3.74, 8.69], "O61": [1.23, 8.68, 4.12], "O62": [7.28, 10.46, 4.15], "O63": [7.04, 4.73, 10.56], "O64": [3.84, 1.41, 2.5], "O65": [6.16, 7.8, 1.01], "O66": [2.97, 0.69, 8.67], "O67": [1.38, 2.88, 2.81], "O68": [6.01, 9.84, 10.01], "O69": [10.43, 4.32, 0.96], "O70": [8.49, 10.78, 0.35], "O71": [8.93, 7.05, 7.67], "O72": [0.64, 8.7, 7.35], "O73": [0.51, 8.13, 1.46], "O74": [8.61, 9.6, 9.19], "O75": [5.5, 6.5, 3.01], "O76": [8.98, 7.48, 10.52], "O77": [10.68, 6.4, 4.44], "O78": [6.57, 1.85, 3.04], "O79": [4.28, 3.85, 0.23], "O80": [2.4, 4.37, 4.91], "O81": [1.57, 5.08, 10.73], "O82": [3.95, 5.31, 7.51], "O83": [3.97, 3.81, 2.96], "O84": [7.83, 7.12, 3.82], "O85": [8.25, 5.44, 5.61], "O86": [5.99, 8.08, 5.23], "O87": [9.84, 10.76, 3.3], "O88": [0.06, 11.17, 6.43], "O89": [6.11, -0.6, 1.78], "O90": [9.62, 6.34, 2.04], "O91": [6.39, 6.3, 7.3], "O92": [4.21, 6.37, 10.19], "O93": [3.28, 7.69, 8.19], "O94": [6.61, 7.43, 9.67], "O95": [6.91, 2.36, 0.45], "O96": [5.85, 0.65, 6.95], "O97": [9.22, 1.97, 2.02], "O98": [1.09, 7.4, 10.07], "O99": [8.2, 1.56, 5.74], "O100": [6.47, 4.42, 1.95], "O101": [8.0, 9.49, 6.66], "O102": [0.52, 9.84, 9.56], "O103": [8.29, 8.94, 2.13], "O104": [1.32, 5.94, 7.26], "O105": [1.69, 0.76, 4.18], "O106": [2.78, 10.13, 6.31], "O107": [4.37, 9.18, 3.05], "O108": [5.03, 2.86, 8.65], "Al109": [0.49, 4.68, 8.76]}}, "gap_in_hse06_ev": 5.63, "gap_in_r2scan_ev": 4.49, "levels": [{"charges": "+3/+2", "above_valence_edge_in_hse06_ev": 5.03, "below_conduction_edge_in_hse06_ev": 0.6, "above_valence_edge_in_r2scan_ev": 4.24}, {"charges": "+2/+1", "above_valence_edge_in_hse06_ev": 4.1, "below_conduction_edge_in_hse06_ev": 1.53, "above_valence_edge_in_r2scan_ev": 3.39}, {"charges": "+3/+1", "above_valence_edge_in_hse06_ev": 4.57, "below_conduction_edge_in_hse06_ev": 1.07, "above_valence_edge_in_r2scan_ev": 3.82}], "vertical_levels": [{"from_charge": "+2", "to_charge": "+3", "above_valence_edge_in_hse06_ev": 2.73, "below_conduction_edge_in_hse06_ev": 2.9}, {"from_charge": "+1", "to_charge": "+2", "above_valence_edge_in_hse06_ev": 2.85, "below_conduction_edge_in_hse06_ev": 2.78}], "u_by_charge_in_hse06_ev": {"+2": -0.93}, "states_in_hse06": [{"charge": "+3", "unpaired_electrons": 0, "lowest_of_the_charges_tried_at_fermi_levels": "below 4.57 eV", "formation_energy_in_r2scan_ev": -8.48, "correction_included_in_hse06_ev": 1.15, "bonds_of_the_added_Al": "O at 1.81, O at 1.81, O at 1.83, O at 1.84, O at 1.86 Å", "unpaired_electrons_tried_in_either_method": [0], "starts": {"HSE06": 1, "r²SCAN": 8}, "largest_force_ev_per_angstrom": 0.042, "relaxed_positions_of_atoms_that_moved_over_0.15_angstrom": {"Hf3": [1.61, 3.84, 6.62], "Hf10": [7.6, 5.99, 9.12], "Hf23": [8.94, 3.39, 5.77], "O40": [8.68, 4.17, 3.42], "O42": [9.72, 5.29, 9.31], "O45": [7.28, 4.1, 8.07], "O50": [10.24, 3.74, 7.4], "O52": [10.74, 3.51, 4.95], "O69": [10.35, 4.35, 0.78], "O76": [8.88, 7.36, 10.52], "O82": [3.82, 5.25, 7.42], "O84": [7.81, 6.95, 3.96], "O85": [8.75, 5.42, 6.03], "O104": [1.01, 5.91, 7.31], "Al109": [-0.69, 5.37, 7.63]}}, {"charge": "+2", "unpaired_electrons": 1, "carriers": "on or beside the defect", "formation_energy_in_r2scan_ev": -4.24, "correction_included_in_hse06_ev": 0.65, "bonds_of_the_added_Al": "O at 1.78, O at 1.79, O at 1.80, O at 1.82 Å", "atoms_with_most_spin": [{"atom": "Al109", "spin": 0.26}, {"atom": "Hf22", "spin": 0.17, "from_the_added_atom_angstrom": 2.8, "bonds": "O at 2.01, O at 2.05, O at 2.06, O at 2.06, O at 2.16, O at 2.26 Å"}, {"atom": "Hf32", "spin": 0.14, "from_the_added_atom_angstrom": 3.0, "bonds": "O at 2.05, O at 2.05, O at 2.10, O at 2.17, O at 2.24, O at 2.36, O at 2.57 Å"}], "other_minima": [{"uncorrected_energy_over_this_in_hse06_ev": -0.44, "unpaired_electrons": 1, "carriers": "some trapped elsewhere in the film"}], "unpaired_electrons_tried_in_either_method": [1], "starts": {"HSE06": 2, "r²SCAN": 13}, "largest_force_ev_per_angstrom": 0.054, "relaxed_positions_of_atoms_that_moved_over_0.15_angstrom": {"Hf3": [1.48, 3.75, 6.6], "Hf9": [0.25, 3.29, 9.96], "Hf10": [7.62, 6.03, 9.07], "O50": [10.18, 3.95, 7.55], "O71": [9.05, 6.91, 7.65], "O98": [1.08, 7.55, 10.25], "O104": [1.22, 5.83, 7.11], "Al109": [-0.26, 5.53, 8.09]}}, {"charge": "+1", "unpaired_electrons": 0, "carriers": "on or beside the defect", "lowest_of_the_charges_tried_at_fermi_levels": "above 4.57 eV", "formation_energy_in_r2scan_ev": -0.85, "correction_included_in_hse06_ev": 0.23, "bonds_of_the_added_Al": "O at 1.81, O at 1.82, O at 1.89, O at 1.91 Å", "other_minima": [{"uncorrected_energy_over_this_in_hse06_ev": 0.74, "unpaired_electrons": 2}], "unpaired_electrons_tried_in_either_method": [0, 2], "starts": {"HSE06": 2, "r²SCAN": 20}, "largest_force_ev_per_angstrom": 0.018, "relaxed_positions_of_atoms_that_moved_over_0.15_angstrom": {"Hf3": [1.47, 3.77, 6.6], "Hf9": [0.24, 3.3, 9.94], "Hf10": [7.62, 6.01, 9.06], "Hf22": [10.23, 8.28, 8.87], "O42": [9.52, 5.18, 9.65], "O50": [10.19, 3.99, 7.57], "O63": [6.88, 4.77, 10.49], "O71": [9.04, 6.91, 7.67], "O98": [1.19, 7.59, 10.33], "O104": [1.24, 5.81, 6.98], "Al109": [-0.19, 5.59, 8.2]}}]}